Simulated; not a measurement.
{"material": "amorphous In₅₉Ga₂₂Al₁₉ oxide", "nominal_atomic_percent": {"Al": 7.6, "Ga": 8.8, "In": 23.6, "O": 60.0}, "how_its_cells_were_made": "The learned potential PET-MAD-S 1.6 cooled 6 melts of about 100 atoms (starting temperature 3500 to 4000 K) at 76 to 87 K/ps, with its pressure corrected to DFT's, to 45% of their starting temperature, and then to 300 K in a few ps. VASP, in r²SCAN+rVV10 without spin, then relaxed each glass's atoms and volume at 0 K. Springs kept the hot anions from pairing. So fast a quench leaves more disorder than a real glass has, and the composition may really crystallise or unmix.", "cell": "Number 3 of 6. One cell's values scatter about the glass's.", "atoms_in_the_cell": {"Al": 8, "Ga": 8, "In": 24, "O": 60}, "structure": {"method": "A learned potential's quench, last relaxed in r²SCAN+rVV10 by our DFT code.", "cubic_cell_side_angstrom": 10.871, "positions_angstrom": {"Al": [[3.38, 5.12, 10.0], [1.41, 2.94, 2.29], [9.58, 1.36, 3.36], [2.74, 0.59, 1.16], [5.91, 10.47, 8.82], [5.75, 8.2, 5.15], [4.97, 5.91, 3.44], [1.05, 5.76, 0.82]], "Ga": [[6.6, 5.35, 6.11], [3.5, 1.13, 7.04], [2.44, 8.67, 5.75], [3.36, 9.26, 10.15], [8.24, 7.2, 0.36], [8.81, 3.62, 6.15], [10.55, 7.74, 4.04], [0.21, 1.91, 7.63]], "In": [[10.08, 10.1, 6.21], [4.91, 0.12, 3.72], [1.83, 0.27, 3.95], [5.92, 8.45, 1.44], [0.63, 7.65, 8.86], [7.25, 0.64, 0.71], [6.78, 3.07, 3.36], [2.81, 2.36, 9.79], [2.72, 8.16, 2.58], [8.5, 1.98, 8.99], [5.84, 7.17, 9.07], [6.42, 4.42, 0.51], [3.63, 6.27, 7.08], [0.14, 9.11, 1.08], [6.92, 0.6, 6.17], [3.77, 3.32, 5.15], [0.87, 4.57, 7.45], [8.16, 9.64, 3.37], [9.4, 4.84, 2.6], [5.84, 3.25, 8.43], [9.25, 5.14, 9.31], [8.78, 7.22, 6.98], [8.74, 9.72, 9.32], [1.63, 5.5, 4.05]], "O": [[0.14, 5.99, 10.21], [7.55, 3.86, 9.63], [8.29, 5.09, 7.18], [8.91, 2.97, 3.22], [7.61, 2.43, 7.05], [5.0, 0.17, 7.3], [10.29, 9.24, 3.06], [10.35, 5.89, 4.1], [6.65, 2.5, 1.37], [10.63, 3.15, 6.19], [1.47, 7.63, 4.49], [2.68, 5.31, 0.64], [5.8, 1.8, 4.67], [7.35, 10.08, 7.75], [9.25, 8.37, 5.25], [4.99, 5.07, 5.04], [7.62, 4.34, 4.89], [6.85, 7.19, 6.1], [3.06, 1.35, 5.3], [1.88, 2.12, 0.78], [2.02, 7.7, 7.29], [3.8, 6.58, 9.18], [8.94, 0.49, 4.86], [7.99, 7.06, 9.11], [9.97, 8.79, 7.88], [5.61, 7.55, 3.5], [6.81, 9.71, 10.42], [1.73, 10.18, 1.87], [8.6, 5.39, 0.78], [3.93, 8.66, 0.96], [8.77, 0.38, 2.19], [6.28, 6.66, 0.21], [0.91, 7.24, 1.81], [2.36, 4.93, 6.02], [2.28, 4.21, 8.92], [5.57, 5.35, 7.69], [0.45, 1.67, 3.18], [6.35, 1.32, 9.37], [2.41, 3.62, 3.56], [3.33, 9.57, 4.12], [0.45, 4.4, 1.87], [4.22, 7.94, 5.98], [3.32, 6.26, 3.13], [6.22, 10.37, 2.24], [3.49, 1.11, 2.63], [10.52, 6.15, 7.68], [1.22, 10.16, 5.72], [4.78, 9.04, 9.0], [4.62, 3.81, 10.15], [7.91, 8.01, 2.0], [6.45, 9.81, 4.87], [9.62, 8.38, 10.68], [1.55, 8.96, 10.17], [9.82, 0.66, 7.7], [5.96, 4.83, 2.5], [4.23, 2.86, 7.21], [3.45, 0.33, 10.44], [9.04, 0.62, 10.38], [10.33, 3.23, 8.82], [1.94, 1.42, 8.07]]}}, "density": {"method": "The volume that VASP's r²SCAN+rVV10 gave after the learned potential's quench.", "known_error": "It was 4% from the measured density (root mean square) in 45 oxide glasses and dense films.", "g_per_cm3": 5.8}, "thermal_conductivity": {"method": "Calculated by the harmonic theory of Allen and Feldman, in r²SCAN+rVV10 without spin, by our plane-wave PAW DFT code. That relaxed the cell's atoms again at its volume, to 0.003 eV/Å, and found its force constants by perturbation theory, at 500 eV and Γ. They were interpolated to 4×4×4 wavevectors, with the long-ranged forces of the Born charges. A mode's diffusivity sums its couplings to the others by the heat flux, and we gave that sum's delta function a Gaussian's standard deviation of 1.1 meV, which is four spacings of the lower half of the modes. The modes have Bose–Einstein statistics, and the structure is frozen at every temperature. Anharmonicity, the long free paths of sound waves, any electrons' heat and a film's interfaces are left out.", "known_error": "It usually reads low, and it failed its check on films. For about 55 bulk oxide glasses at room temperature, it gave a median 0.8 of the measured value, and 0.65 to 1.1 for eight in ten. About a quarter of those were measured as diffusivities, which we multiplied by our own heat capacities. For 19 oxide and nitride films the median was 0.8 too, but that range was 0.5 to 1.6, and it predicted the changes between one laboratory's films no better than assuming none. In–Zn and In–Ga–Zn oxides read 0.45 to 0.75, and no oxide of Hf or Zr could be checked. Other temperatures are nearly unchecked, and the cold values can be much lower still, as Si₃N₄'s was at 100 K.", "at_300_k_w_per_m_k": 0.737, "along_x_y_and_z_at_300_k_w_per_m_k": [0.716, 0.755, 0.74], "by_temperature_w_per_m_k": {"100 K": 0.411, "150 K": 0.542, "200 K": 0.631, "250 K": 0.694, "300 K": 0.737, "400 K": 0.79, "500 K": 0.819, "600 K": 0.837}}, "dielectric_response": {"method": "Perturbation theory in r²SCAN+rVV10 by our DFT code, on a shifted 2×2×2 mesh, with the ions' part from the harmonic modes at Γ. One soft mode can dominate that part in a cell.", "known_error": "These weren't themselves checked against measurements. In 356 oxide cells both constants were a median 2% above those of a method in VASP, whose static constant erred by about 25% against measured oxides. That one was 1.6 to 1.8 times too high for five of nine films with much La or Zr, and only 0.4 to 0.6 of the four highest measured constants, those of Nb₂O₅, SrTa₂O₆, LaLuO₃ and a bismuth borate.", "electronic_dielectric_constant": 3.92, "static_dielectric_constant": 12.8, "mean_born_charges_e": {"Al": 2.74, "Ga": 2.85, "In": 3.23, "O": -2.04}}, "run_times": ["r²SCAN+rVV10 relaxation, perturbation theory with a field and Allen–Feldman sums in our DFT code (100 atoms): 678 s on 16 vCPUs (AMD EPYC)."]}